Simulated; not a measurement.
{"formula": "NaAg2RhF6", "space_group": "R-3", "property": "effective masses", "method": {"name": "r²SCAN without spin–orbit coupling or phonons, as the bare bands' conductivity masses, averaged over each edge's carriers at 300 K", "program": "The DFT code and BoltzTraP2 26.3.1"}, "notes": ["A carrier's mass is the harmonic mean over directions.", "The distance to the next band is the least at one k-point, among the states within 0.1 eV of the edge.", "Coordinates of k are in the reciprocal axes of the conventional cell.", "The remaining notes are on the crystal's structure and ground state.", "r²SCAN puts Cu's and Ag's filled d levels too high, so such a compound's gap is typically 1 to 2 eV too narrow, and can close."], "caution": "Some of these results are doubtful; see the notes after them.", "structure": {"cell": {"a": 5.836, "c": 13.632}, "sites": [["Na", "3a", 0, 0, 0], ["Ag", "6c", 0, 0, 0.2528], ["Rh", "3b", 0, 0, 0.5], ["F", "18f", 0.0271, 0.4173, 0.2476]], "relaxed_in": "r²SCAN", "starting_structure": "a calculated one from the Alexandria database"}, "values": {"electron_mass_mₑ": 0.57, "electron_masses_by_direction_mₑ": {"in the ab plane": 0.55, "along c": 0.59}, "electron_density_of_states_mass_mₑ": 0.56, "effective_density_of_conduction_states_at_300_K_per_cm3": 1e+19, "conduction_bottom_at": "Γ", "distance_to_the_next_conduction_band_eV": 0.65, "hole_mass_mₑ": 11, "hole_masses_by_direction_mₑ": {"in the ab plane": 8.6, "along c": 21}, "hole_density_of_states_mass_mₑ": 20, "effective_density_of_valence_states_at_300_K_per_cm3": 2.2e+21, "valence_top_at": "zone-boundary point k = (0, 0.5, 1)", "distance_to_the_next_valence_band_eV": 0.0}, "ground_state": {"method": "r²SCAN", "program": "dft", "energy_above_hull_meV_per_atom": 0, "magnetic_order": "none"}, "notes_on_the_results": {"notes": ["The gap of these bands, 2.12 eV, is well under HSE06's with spin–orbit coupling, 3.74, but HSE06 can overstate the gaps of such compounds, so either may be the nearer."], "on_the_method": {"known_error": "We have no test on bands as narrow as its holes', whose masses depend strongly on the functional, and whose real carriers often hop as small polarons."}}, "run_times": {"this_property": ["r²SCAN single point with band energies, 2 runs (10 atoms, 4×4×4 k-mesh): 7 s (bands at 74 k-points) and 17 s (bands at 127 k-points) on 4 vCPUs (Intel Xeon).", "r²SCAN single point with band energies, 3 runs (10 atoms, 4×4×4 k-mesh): from 5 s (bands at 299 k-points) to 18 s (bands at 320 k-points) on 16 vCPUs, summing to 31 s.", "BoltzTraP2, band interpolation and Boltzmann transport (10 atoms, 4 bands, 464 irreducible k-points): 7 s on 4 vCPUs (Intel Xeon).", "Together these used 10 vCPU-minutes."]}}